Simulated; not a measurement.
{"subject": "Segregation of Cu in place of Al to the Σ3 (112)[1-10] symmetric tilt boundary of Al3Sc (L12)", "series": ["Guests in place of Al at the Σ3 (112)[1-10] symmetric tilt boundary of Al3Sc (L12), in which the guest changes", "Cu in place of Al at the grain boundaries of Al3Sc (L12), in which the boundary changes"], "method": "Plane-wave PAW r²SCAN, at a cutoff of 450 eV, with no spin–orbit coupling, zero-point energy or entropy. The periodic cell has 240 sites and one guest for every 1.64 nm² of the boundary, 13.6 Å from its images. Its size is fixed, and its second boundary, whose atoms are held, is 12.8 Å away. The learned potential PET-MAD proposed forms at the boundary from 87 starts. r²SCAN relaxed 9 of those forms, mostly the likeliest to be lowest. The perfect crystal, in a cell of 108 sites, was searched likewise. Throughout, the perfect crystal included, the guest replaces one Al atom. It may prefer another sort of site, which isn't compared here. A guest beside a vacancy wasn't tried, and a large one may lie lower there. Relaxations ran to 0.015 eV/Å, looser than the program's default, on 2 k-points with a Gaussian smearing of 0.25 eV. Each energy is a single point on 15 k-points, at a smearing of 0.15 eV, with a search for lower electronic states, extrapolated to no smearing. In those the program solves a few k-points and interpolates to the rest, which isn't its default, and the search's trials take a coarser mesh. The other cells' meshes are about as dense. The other methods are such single points on r²SCAN's lowest structures, scaled to their own volume of Al3Sc: PBEsol (360 eV, lengths × 0.9961) and RPBE (360 eV, lengths × 1.0128). Neighbours are an element's atoms up to 1.25 times as far as its nearest. A segregation energy is a form's energy less that of the guest's lowest form in the perfect crystal, so a negative one means that the boundary binds it. Whether the guest would dissolve or precipitate isn't tested.", "known_errors": "In our tests on 6 cases in conducting compounds, twice the area moved the lowest segregation energy by 0.03 eV on average (3% of the mean size, and at most 0.05 eV), and the change in the work of separation by 0.02 eV on average (2% of the mean size, and at most 0.03 eV). Harder searches on other potentials found a form over 0.05 eV lower, in the bulk or at the boundary, in 1 of 20 random cases, and on the faces in 1 of 20. The wider cells were of NiAl, RuAl and TiN, the searches were in those, ZrN and TaN, and neither had a silicide or an antisite.", "lab_check": "Too few measurements could be compared to pass or fail our segregation energies in conducting compounds. Against the only one, a loosely measured free energy in NiAl, r²SCAN bound the guest too strongly, by 438% of the measured size.", "clean_boundary": {"method": "r²SCAN", "crystal": "L12", "sigma": 3, "disorientation_deg": 60.0, "energy_J_m2": 0.94, "excess_volume_A": 0.29, "roomiest_hole_radius_A": 2.17, "roomiest_hole_radius_in_the_bulk_A": 2.04, "repeat_in_coincidence_cells": 2, "found_by": "A search of 9,263 trials on interatomic potentials, ranked by the learned PET-MAD, varied the grains' slide, the boundary's number of atoms and its repeat, at the crystal's composition. r²SCAN relaxed the lowest candidates, and this is the lowest of those that ended soundly, or the simplest that ties with it. Another form lies within 3% of its energy."}, "in_the_perfect_crystal": [{"form": "in place of Al", "r²SCAN": {"site_without_the_guest": {"neighbours": "4 Sc at a mean 2.89 Å and 8 Al at a mean 2.89 Å", "Voronoi_volume_A3": 17.1}, "guest_to_neighbours_A": {"Al": [2.82, 2.82, 2.82, 2.82, 2.82, 2.82, 2.82, 2.82], "Sc": [2.92, 2.92, 2.92, 2.92]}, "guest_Voronoi_volume_A3": 16.4, "largest_move_of_the_host_A": 0.07, "guest_Bader_charge_e": -0.93}}], "at_the_boundary": [{"form": "in place of Al, 1.9 Å from the plane (the tightest site)", "such_places_per_nm2": 1.22, "r²SCAN": {"site_without_the_guest": {"neighbours": "8 Al at a mean 2.81 Å and 3 Sc at a mean 2.88 Å", "Voronoi_volume_A3": 16.6}, "guest_to_neighbours_A": {"Al": [2.57, 2.57, 2.73, 2.74, 2.78, 2.78, 2.8, 2.8], "Sc": [2.79, 2.95, 2.95]}, "guest_Voronoi_volume_A3": 15.4, "largest_move_of_the_host_A": 0.13, "guest_Bader_charge_e": -1.18, "segregation_energy_eV": -0.03}}, {"form": "in place of Al, 0.4 Å from the plane", "such_places_per_nm2": 2.44, "r²SCAN": {"site_without_the_guest": {"neighbours": "6 Al at a mean 2.80 Å and 4 Sc at a mean 2.84 Å", "Voronoi_volume_A3": 17.3}, "guest_to_neighbours_A": {"Al": [2.6, 2.6, 2.62, 2.67, 2.89, 2.98], "Sc": [2.73, 2.8, 2.87, 2.93]}, "guest_Voronoi_volume_A3": 16.3, "largest_move_of_the_host_A": 0.13, "guest_Bader_charge_e": -1.42, "segregation_energy_eV": 0.0}}, {"form": "in place of Al, 1.9 Å from the plane", "such_places_per_nm2": 2.44, "r²SCAN": {"site_without_the_guest": {"neighbours": "8 Al at a mean 2.85 Å and 3 Sc at a mean 2.91 Å", "Voronoi_volume_A3": 17.4}, "guest_to_neighbours_A": {"Al": [2.67, 2.69, 2.7, 2.7, 2.73, 2.75, 2.9, 2.94], "Sc": [2.9, 2.94, 2.97]}, "guest_Voronoi_volume_A3": 16.2, "largest_move_of_the_host_A": 0.17, "guest_Bader_charge_e": -1.07, "segregation_energy_eV": 0.02}}, {"form": "in place of Al, 0.3 Å from the plane", "such_places_per_nm2": 2.44, "r²SCAN": {"site_without_the_guest": {"neighbours": "7 Al at a mean 2.82 Å and 3 Sc at a mean 2.80 Å", "Voronoi_volume_A3": 17.1}, "guest_to_neighbours_A": {"Al": [2.59, 2.64, 2.71, 2.73, 2.73, 2.88, 2.9], "Sc": [2.78, 2.78, 2.82]}, "guest_Voronoi_volume_A3": 16.1, "largest_move_of_the_host_A": 0.11, "guest_Bader_charge_e": -1.22, "segregation_energy_eV": 0.03}}, {"form": "in place of Al, 1.9 Å from the plane", "such_places_per_nm2": 1.22, "r²SCAN": {"site_without_the_guest": {"neighbours": "8 Al at a mean 2.86 Å and 4 Sc at a mean 2.96 Å", "Voronoi_volume_A3": 16.9}, "guest_to_neighbours_A": {"Al": [2.61, 2.61, 2.71, 2.72, 2.77, 2.77, 2.99, 2.99], "Sc": [2.9, 2.93, 2.93, 3.28]}, "guest_Voronoi_volume_A3": 15.9, "largest_move_of_the_host_A": 0.12, "guest_Bader_charge_e": -1.06, "segregation_energy_eV": 0.03}}, {"form": "in place of Al, 2.8 Å from the plane", "such_places_per_nm2": 2.44, "r²SCAN": {"site_without_the_guest": {"neighbours": "8 Al at a mean 2.87 Å and 4 Sc at a mean 2.92 Å", "Voronoi_volume_A3": 17.0}, "guest_to_neighbours_A": {"Al": [2.63, 2.75, 2.76, 2.76, 2.78, 2.8, 2.87, 3.01], "Sc": [2.9, 2.9, 2.95, 3.09]}, "guest_Voronoi_volume_A3": 16.2, "largest_move_of_the_host_A": 0.11, "guest_Bader_charge_e": -0.96, "segregation_energy_eV": 0.03}}, {"form": "in place of Al, 2.3 Å from the plane (the roomiest site)", "such_places_per_nm2": 2.44, "r²SCAN": {"site_without_the_guest": {"neighbours": "7 Al at a mean 2.92 Å and 4 Sc at a mean 3.08 Å", "Voronoi_volume_A3": 18.9}, "guest_off_that_site_A": 0.33, "guest_to_neighbours_A": {"Al": [2.7, 2.73, 2.74, 2.76, 2.8, 2.82, 2.9], "Sc": [2.86, 2.87, 2.88]}, "guest_Voronoi_volume_A3": 17.4, "largest_move_of_the_host_A": 0.25, "guest_Bader_charge_e": -0.96, "segregation_energy_eV": 0.31}}], "lowest_form": {"segregation_energy_eV": {"r²SCAN": -0.03, "PBEsol": -0.05, "RPBE": 0.02}, "agreement": "In r²SCAN, PBEsol and RPBE the value is within 0.05 eV of zero."}, "cohesion": {"method": "The cell is parted at the weakest cut that was found for the clean boundary (others may be as weak) by 13 Å of vacuum, with a dipole correction, and relaxed. The change in the work of separation is the guest's energy on the faces less that in its lowest form at the boundary (Rice and Wang's measure), so a positive one strengthens it and a negative one embrittles it. This is ideal brittle parting, with no plasticity, and it matters only as far as the guest gathers there. r²SCAN relaxed 7 of the potential's forms on the faces.", "lab_check": "Too few measurements could be compared to pass or fail our changes to cohesion in conducting compounds. r²SCAN had the right sign for 0 of 2 guests that mechanical tests find to strengthen NiAl's boundaries, or for 2 of 2 with the guest left where the cut finds it. No other compound was checked.", "doubts": ["Some of these results are doubtful; see the notes after them."], "with_the_guest_in_its_lowest_form_on_or_just_under_either_face": {"form": "in place of Al, 0.6 Å beneath the outermost plane of a face that ends in Al, though open to the vacuum", "r²SCAN": {"site_without_the_guest": {"neighbours": "6 Al at a mean 2.78 Å and 3 Sc at a mean 3.90 Å"}, "guest_off_that_site_A": 0.42, "guest_to_neighbours_A": {"Al": [2.38, 2.45, 2.47, 2.63, 2.64, 2.8]}, "largest_move_of_the_host_A": 0.23, "guest_Bader_charge_e": -1.56, "change_in_work_function_eV": 0.06, "segregation_energy_eV": -0.28}, "change_in_work_of_separation_eV_per_guest": {"r²SCAN": -0.25, "PBEsol": -0.18, "RPBE": -0.23}, "at_this_coverage": {"r²SCAN": {"J_m2": -0.02, "percent_of_the_clean_work": -1.0}}, "agreement": "The methods agree on the sign. In r²SCAN, PBEsol and RPBE it lowers the work of separation of the boundary. They span 0.07 eV, or 28% of the largest."}, "with_the_guest_left_where_that_cut_finds_it": {"form": "in place of Al, 1.0 Å beneath the outermost plane of a face that ends in Al and Sc, though open to the vacuum", "r²SCAN": {"site_without_the_guest": {"neighbours": "4 Al at a mean 2.78 Å and 3 Sc at a mean 2.90 Å"}, "guest_off_that_site_A": 0.53, "guest_to_neighbours_A": {"Al": [2.44, 2.48, 2.52, 2.54], "Sc": [2.82, 2.84, 2.99]}, "largest_move_of_the_host_A": 0.08, "guest_Bader_charge_e": -1.82, "change_in_work_function_eV": -0.08, "segregation_energy_eV": 0.37}, "change_in_work_of_separation_eV_per_guest": {"r²SCAN": 0.4, "PBEsol": 0.39, "RPBE": 0.34}, "at_this_coverage": {"r²SCAN": {"J_m2": 0.04, "percent_of_the_clean_work": 1.6}}, "agreement": "The methods agree on the sign. In r²SCAN, PBEsol and RPBE it raises the work of this parting, which isn't the easiest. They span 0.06 eV, or 15% of the largest."}, "notes_on_the_results": {"doubts": ["In r²SCAN, on the faces, the cell without the guest is magnetic, which may be an artefact."]}}, "structure": {"about": "The lowest form at the boundary, relaxed in r²SCAN, in Å, from the guest outwards. The boundary is normal to z.", "cell": [[11.559, 7.078, 0.0], [-11.559, 7.078, 0.0], [0.0, 0.0, 25.61]], "atoms": "Cu 0.00 0.00 0.00; Al 1.35 0.35 2.16; Al -1.35 0.35 2.16; Al 1.41 0.06 -2.35; Al -1.40 0.06 -2.35; Al -1.38 2.39 -0.36; Al 1.38 2.39 -0.36; Sc 0.00 -2.31 -1.55; Al 1.43 -2.19 0.99; Al -1.43 -2.19 0.99; Sc -2.95 0.08 -0.05; Sc 2.95 0.09 -0.05; Al 0.00 2.82 2.77; Al 0.00 2.41 -3.15; Al -2.88 -2.30 -1.52; Al 2.88 -2.30 -1.52; Al 1.41 -2.00 3.74; Al -1.41 -2.00 3.74; Sc 0.00 0.37 4.64; Sc 2.82 2.70 2.76; Sc -2.83 2.70 2.76; Al 1.42 -4.57 -0.38; Al -1.42 -4.58 -0.38; Al -1.45 -2.29 -4.02; Al 1.45 -2.29 -4.02; Sc -2.88 2.42 -3.11; Sc 2.88 2.42 -3.11; Al 4.23 -2.22 1.01; Al -4.23 -2.22 1.01; Sc 0.00 0.06 -4.88; Al -4.30 0.21 2.32; Al 4.31 0.21 2.32; Sc 0.00 4.74 -1.54; Al -4.35 0.06 -2.42; Al 4.35 0.06 -2.42; Al -4.28 2.52 -0.51; Al 4.28 2.52 -0.51; Al 0.00 -4.25 2.73; Al 1.43 4.79 1.02; Al -1.43 4.79 1.02; Al 2.87 0.35 4.62; Al -2.87 0.35 4.63; Al 0.00 -4.67 -3.14; Al -2.89 0.08 -4.89; Al 2.89 0.07 -4.89; Al -2.87 4.76 -1.50; Al 2.87 4.76 -1.50; Al -5.80 0.17 0.05; Al 5.80 0.17 0.05; Sc 2.82 -4.36 2.76; Sc -2.82 -4.36 2.76; Al 4.39 -2.11 3.73; Al -4.40 -2.11 3.73; Al 1.44 2.72 5.37; Al -1.45 2.72 5.37; Sc -2.88 -4.65 -3.13; Sc 2.88 -4.65 -3.13; Al -1.45 2.43 -5.66; Al 1.45 2.43 -5.66; Al 4.35 -2.29 -4.03; Al -4.35 -2.30 -4.03; Sc -5.78 -2.28 -1.49; Sc 5.78 -2.28 -1.49; Al -1.45 4.77 -4.03; Al 1.45 4.77 -4.03; Al 1.41 5.06 3.77; Al -1.41 5.06 3.77; Al 0.00 -2.03 6.24; Sc -5.78 2.66 2.03; Sc 5.78 2.66 2.03; Al 0.00 -2.29 -6.54; Al -5.78 2.44 -3.15; Al 5.78 2.44 -3.15; Al 0.00 -7.03 0.00; Al 1.44 -4.35 5.36; Al -1.44 -4.35 5.36; Sc 2.89 -2.04 6.25; Sc -2.89 -2.04 6.25; Al -1.45 0.31 7.12; Al 1.44 0.31 7.12; Al 4.35 2.70 5.31; Al -4.36 2.70 5.31; Sc 5.78 0.30 4.68; Sc -5.78 0.30 4.68; Al -1.44 -4.64 -5.66; Al 1.45 -4.64 -5.66; Sc 2.89 -2.28 -6.53; Sc -2.89 -2.28 -6.53; Al -4.33 2.44 -5.67; Al 4.33 2.44 -5.67; Al 1.44 0.03 -7.42; Al -1.44 0.03 -7.42; Sc 5.78 0.08 -4.92; Sc -5.78 0.08 -4.92; Al -7.22 0.06 -2.42; Al 7.22 0.06 -2.42; Al -7.27 0.21 2.32; Al 7.28 0.21 2.32; Al -7.27 2.52 -0.52; Al 7.28 2.52 -0.52; Al 7.34 -2.22 1.02; Al -7.34 -2.22 1.02; Al 0.00 5.04 6.26; Al 0.00 4.78 -6.54; Al 4.35 -4.38 5.31; Al -4.36 -4.38 5.31; Sc 0.00 -6.71 4.68; Al 4.33 0.30 7.12; Al -4.33 0.30 7.12; Sc 0.00 2.68 7.90; Al 7.17 -2.11 3.73; Al -7.17 -2.11 3.73; Sc 0.00 2.39 -8.12; Sc 2.89 5.04 6.26; Sc -2.90 5.03 6.26; Sc 0.00 -7.02 -4.89; Al -7.22 -2.29 -4.02; Al 7.22 -2.30 -4.02; Sc 2.89 4.79 -6.54; Sc -2.90 4.79 -6.54; Al 4.35 0.05 -7.48; Al -4.35 0.05 -7.48; Sc -8.67 0.10 -0.05; Sc 8.67 0.09 -0.05; Al 5.78 -2.06 6.25; Al -5.78 -2.06 6.25; Al 2.90 2.67 7.89; Al -2.90 2.67 7.89; Al 2.88 2.40 -8.15; Al -2.88 2.40 -8.15; Al -5.78 -2.27 -6.54; Al 5.78 -2.27 -6.54; Sc 0.00 -4.39 7.90; Al 1.45 -2.03 8.76; Al -1.45 -2.03 8.76; Sc 0.00 -4.69 -8.12; Al 1.40 -2.30 -9.04; Al -1.41 -2.30 -9.04; Al 2.90 -4.41 7.89; Al -2.90 -4.41 7.89; Al -7.22 2.45 -5.67; Al 7.22 2.45 -5.67; Al 0.00 0.33 9.65; Al 2.88 -4.68 -8.15; Al -2.88 -4.68 -8.15; Al 8.68 0.35 4.65; Al -8.68 0.35 4.65; Al -8.66 0.08 -4.91; Al 8.66 0.08 -4.91; Al 4.34 -2.05 8.77; Al -4.34 -2.05 8.77; Al 0.00 -0.05 -10.03; Sc 2.88 0.31 9.66; Sc -2.89 0.31 9.67; Sc 5.78 2.66 7.88; Sc -5.78 2.66 7.88; Al 7.22 0.30 7.13; Al -7.23 0.30 7.12; Al 1.45 5.05 8.76; Al -1.45 5.05 8.76; Sc 5.78 2.45 -8.12; Sc -5.78 2.45 -8.12; Al 1.40 4.78 -9.04; Al -1.41 4.78 -9.04; Al 4.39 -2.22 -9.07; Al -4.39 -2.22 -9.07; Al 7.20 0.05 -7.48; Al -7.20 0.05 -7.48; Al -10.11 0.03 -2.42; Al 10.11 0.03 -2.43; Sc 2.82 0.04 -10.04; Sc -2.82 0.04 -10.04; Al 10.18 0.31 2.25; Al -10.18 0.31 2.25; Al 1.45 2.70 10.38; Al -1.45 2.70 10.38; Al 1.39 2.45 -10.54; Al -1.39 2.45 -10.54; Al 5.78 0.30 9.65; Al -5.78 0.30 9.65; Al 1.45 -4.38 10.37; Al -1.45 -4.38 10.37; Sc 0.00 -2.03 11.24; Al 7.22 -2.05 8.77; Al -7.22 -2.05 8.77; Al 4.35 2.67 10.38; Al -4.35 2.67 10.38; Al 1.39 -4.63 -10.54; Al -1.39 -4.63 -10.54; Al 4.29 2.53 -10.48; Al -4.30 2.53 -10.48; Al 7.17 -2.22 -9.07; Al -7.17 -2.22 -9.07; Al 0.00 -6.75 9.66; Al 2.87 -2.04 11.29; Al -2.88 -2.04 11.29; Al 1.43 -2.07 -11.79; Al -1.43 -2.07 -11.79; Al 4.34 -4.40 10.38; Al -4.35 -4.40 10.38; Sc 5.78 0.08 -10.77; Sc -5.78 0.08 -10.77; Al 0.00 7.03 -10.03; Sc 0.00 5.05 11.24; Al 10.11 0.31 7.13; Al -10.12 0.31 7.13; Al 1.42 0.25 12.39; Al -1.42 0.25 12.39; Al 10.11 0.03 -7.42; Al -10.11 0.03 -7.42; Al 2.88 5.04 11.29; Al -2.88 5.04 11.29; Al 4.22 -2.12 -11.79; Al -4.22 -2.12 -11.79; Sc 5.78 -2.06 11.31; Sc -5.78 -2.06 11.31; Al 1.43 5.01 -11.79; Al -1.43 5.01 -11.79; Sc 8.67 0.31 9.67; Sc -8.67 0.31 9.67; Al 7.26 2.53 -10.48; Al -7.27 2.53 -10.48; Al 4.28 0.22 12.28; Al -4.29 0.22 12.28; Al 0.00 2.67 12.80; Sc 8.73 0.04 -10.04; Sc -8.74 0.04 -10.04; Sc 2.90 2.64 12.76; Sc -2.90 2.64 12.76; Al 0.00 -4.41 12.80; Sc 2.90 -4.44 12.76; Sc -2.90 -4.44 12.76; Al 7.34 -2.12 -11.79; Al -7.34 -2.12 -11.79; Al 5.78 2.57 -12.76; Al -5.78 2.57 -12.76; Al 7.27 0.22 12.28; Al -7.27 0.22 12.28; Al 10.14 0.25 12.39; Al -10.14 0.25 12.39"}, "run_times": ["relaxations with the learned potential PET-MAD, which propose the guest's sites, 3 runs (108 to 240 atoms): 85 to 771 s each on 16 vCPUs (AMD EPYC, Intel Xeon).", "r²SCAN relaxation, 13 runs (108 to 240 atoms): 72 to 1,184 s each on 8 vCPUs (AMD EPYC, Intel Xeon).", "r²SCAN single point, with a search for lower electronic states, in the DFT code, 2 runs (108 atoms): 221 to 352 s each on 8 vCPUs (AMD EPYC).", "PBEsol stresses of the perfect crystal, for its lattice, in the DFT code (4 atoms): 5 s on 16 vCPUs (AMD EPYC).", "PBEsol single point, with a search for lower electronic states, in the DFT code, 2 runs (108 atoms): 75 to 89 s each on 8 vCPUs (AMD EPYC).", "RPBE stresses of the perfect crystal, for its lattice, in the DFT code (4 atoms): 5 s on 16 vCPUs (AMD EPYC).", "RPBE single point, with a search for lower electronic states, in the DFT code, 2 runs (108 atoms): 71 to 100 s each on 8 vCPUs (AMD EPYC).", "r²SCAN single point, with a search for lower electronic states, in the DFT code, in which at least one calculation stopped for want of memory, 8 runs: 53 to 180 s each on 16 vCPUs (AMD EPYC, AMD EPYC 9755, Intel Xeon).", "r²SCAN single point, with a search for lower electronic states, in the DFT code, 12 runs (240 atoms): 52 to 145 s each on one H100.", "PBEsol single point, with a search for lower electronic states, in the DFT code, 5 runs (240 atoms): 27 to 42 s each on one H100.", "RPBE single point, with a search for lower electronic states, in the DFT code, 5 runs (240 atoms): 27 to 57 s each on one H100.", "r²SCAN relaxation, 10 runs (240 atoms): 28 to 45 s each on one H100."]}